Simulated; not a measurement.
{"formula": "MoBe22", "space_group": "Fd-3m", "property": "orbital make-up of the electronic states", "method": {"name": "r²SCAN, with Löwdin's projections of the states", "program": "our DFT code", "known_error": "In our tests on 61 crystals, our DFT code and VASP agreed within 0.05 eV on a centre and 1 point on a share nine times in ten, but another choice of orbitals often changes a share by 10 to 60% of itself, and typically moves a centre by 0.1 eV, or by 0.3 for an early metal's d and 0.7 for a metal's p."}, "notes": ["Our DFT code projects the states on free atoms' orbitals, made orthogonal by Löwdin's method, and our own script averages over energy, so counts and shares are approximate.", "A shell's centre is the mean energy of the middle 80% of its filled states, over all its element's atoms, and its marks are the means around their 10% and 90% points. Its count includes its share of the bonds, so a formally empty shell has one too.", "Energies are from the Fermi level, and states are counted down to −17 eV. A shell may have gaps between its marks, so its centre is a mean and needn't be a level. Weight in a distant band can pull a mark far out, and the centre too.", "Densities of states are of both spins, and are converged to about 5%, except beside narrow peaks and in dips. Those at the Fermi level are averaged over about 0.1 eV, so beside a steep edge they take in its tail."], "caution": "Some of these results are doubtful; see the notes after them.", "values": {"filled_shells": {"Mo 4d": {"electrons_per_atom": 5.4, "centre_eV": -2.49, "lower_mark_eV": -5.0, "upper_mark_eV": -1.0}}, "states_at_the_fermi_level_per_eV_per_atom": 0.15, "mean_states_per_eV_per_atom_in_ranges_from_the_fermi_level": {"−1.5 to 0 eV": 0.13, "−0.3 to 0 eV": 0.12, "0 to 0.3 eV": 0.17, "0 to 1.5 eV": 0.15}, "shares_at_the_fermi_level_percent": {"Mo 4d": 18, "the rest": 82}, "states_at_the_fermi_level_per_eV_per_atom_of_its_element": {"Mo 4d": 0.63}}, "structure": {"origin_choice": 2, "cell": {"a": 11.557}, "sites": [["Mo", "8a", 0.125, 0.125, 0.125], ["Be", "16c", 0, 0, 0], ["Be", "16d", 0.5, 0.5, 0.5], ["Be", "48f", 0.4903, 0.125, 0.125], ["Be", "96g", 0.0597, 0.0597, 0.3241]], "relaxed_in": "r²SCAN", "starting_structure": "a calculated one from the Materials Project"}, "ground_state": {"method": "r²SCAN", "program": "our DFT code", "energy_above_hull_meV_per_atom": 21, "magnetic_order": "none"}, "notes_on_the_results": {"notes": ["Within 1.5 eV of the Fermi level the density of states, per eV and atom and averaged over about 0.1 eV, is highest (0.24) at the lower end of that range. Within 1.5 eV of the Fermi level it is lowest (0.042) at −0.75 eV.", "The rest of the states lies in shells that aren't named, such as most elements' outer s, or in no orbital, as between the atoms. At the Fermi level it is so large that the named shells are a poor description. Most metals' empty p shells aren't projected on, so their neighbours' counts and shares take in part of that weight."]}, "run_times": {"this_property": ["Our DFT code, r²SCAN single point with density of states (46 atoms, 6×6×6 k-mesh, 10×10×10 k-mesh for the density of states): 20 s on 16 vCPUs (AMD EPYC)."]}}